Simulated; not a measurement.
{"formula": "Rb2KSnF6", "space_group": "R-3m", "property": "Mössbauer parameters", "of": {"nucleus": "119Sn"}, "method": {"name": "r²SCAN", "program": "dft", "known_error": "In our tests its isomer shifts missed 27 measured ones by 0.12 mm/s on average, and its splittings were typically a quarter off, and too large for tin(II)."}, "notes": ["The parameters are for atoms at rest. Velocities are for the γ ray of 23.87 keV. The splitting has the sign of eQVzz, for the excited level's tabulated quadrupole moment Q of −132 mb (Stone, IAEA, INDC(NDS)-0833, 2021). A site's number counts its element's sites in the structure's order.", "The isomer shift is against CaSnO₃ or SnO₂, from the density at the nucleus by a straight line that is fitted to the measured shifts of 27 sites. How well it ranks similar crystals hasn't been tested.", "Spin–orbit coupling is left out, which can move the gradients at and beside Sn. In our tests it moved some heavy elements' by next to nothing, and Bi's in Bi₂Se₃ by over half.", "The remaining notes are on the crystal's structure and ground state.", "The gap of a halide in r²SCAN is typically 25 to 35% too narrow, by our tests."], "structure": {"cell": {"a": 6.553, "c": 34.026}, "sites": [["Rb", "6c", 0, 0, 0.1451], ["Rb", "6c", 0, 0, 0.2653], ["K", "6c", 0, 0, 0.4046], ["Sn", "3a", 0, 0, 0], ["Sn", "3b", 0, 0, 0.5], ["F", "18h", 0.1414, 0.8586, 0.0336], ["F", "18h", 0.1664, 0.8336, 0.4581]], "relaxed_in": "r²SCAN", "starting_structure": "a calculated one from the Alexandria database"}, "values": {"sites": {"Sn1": {"isomer_shift_mm_per_s": -0.28, "quadrupole_splitting_mm_per_s": 0.04, "Vzz_1e21_V_per_m2": -0.43, "asymmetry": 0, "Vzz_axis": "along c"}, "Sn2": {"isomer_shift_mm_per_s": 4.43, "quadrupole_splitting_mm_per_s": 0.11, "Vzz_1e21_V_per_m2": -1.28, "asymmetry": 0, "Vzz_axis": "along c"}}, "mean_isomer_shift_mm_per_s": 2.07}, "ground_state": {"method": "r²SCAN", "program": "dft", "energy_above_hull_meV_per_atom": 84, "magnetic_order": "none"}, "notes_on_the_results": {"notes": ["By Löwdin's projections, Sn1's valence shell holds 0.71 s and 1.22 p electrons, of which the p orbital along the axis of Vzz holds 0.41 electrons, and the two across it 0.41 each on average; Sn2's valence shell holds 1.83 s and 1.07 p electrons, of which the p orbital along the axis of Vzz holds 0.36 electrons, and the two across it 0.35 each on average. These counts move charge from anions to cations, so they compare only between sites with like neighbours, and to about 0.03 electron. In our tests an imbalance of under 0.2 electron followed the gradient poorly. In a few test crystals an s electron was worth about +3.6 mm/s of shift, and a p electron −0.4."]}, "run_times": {"this_property": ["r²SCAN single point with electric field gradients (20 atoms, 108 k-points): 8 s on 4 vCPUs (AMD EPYC).", "r²SCAN single point (20 atoms, 108 k-points): 11 s on 4 vCPUs (AMD EPYC).", "Together these used 76 vCPU-seconds."]}}